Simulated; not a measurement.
{"formula": "ErPt2", "space_group": "Fd-3m", "property": "relaxed structure and ground state", "method": {"name": "AM05", "program": "VASP 6.6.1", "in_general": "The crystal is relaxed with density functional theory in VASP, a plane-wave PAW code, using AM05, a GGA functional, with spin. DFT starts from a learned potential's guess (PET-MAD or PET-OMat) where that lies near the starting structure, and from the starting structure too where the guess goes far. A few collinear magnetic orders are tried wherever a moment survives, and the relaxation keeps the starting symmetry unless such an order lowers it. All this is at 0 K, for perfectly ordered crystals, without zero-point energy, spin–orbit coupling, a Hubbard U or long-range dispersion forces. VASP gives the energies, forces and stresses, and our own optimiser moves the atoms and the cell, with the stress corrected for the finite cutoff.", "caveats": ["Holding 4f in the core can leave false steps in formation energy against La and Lu, which keep it in the valence. We haven't measured them in AM05. A frozen 4f shell overstates the lanthanides' contraction. In our r²SCAN tests against measured cells, insulators' volumes were typically 2% too large with Pr or Nd and 1 to 2% too small with Dy to Tm, against 0.5% too large with Y, La or Lu.", "Our PAW files hold the 4f electrons of Er in the core, as those of a trivalent ion, so its 4f moments and levels are left out unless a method treats that shell by name."]}, "notes": ["Er is calculated as trivalent, with its 4f electrons held in the core, so their moment and levels are left out.", "Holding 4f in the core can leave false steps in formation energy against La and Lu, which keep it in the valence. We haven't measured them in AM05. A frozen 4f shell overstates the lanthanides' contraction. In our r²SCAN tests against measured cells, insulators' volumes were typically 2% too large with Pr or Nd and 1 to 2% too small with Dy to Tm, against 0.5% too large with Y, La or Lu."], "values": {"volume_Å3_per_atom": 17.88, "density_g_per_cm3": 17.26, "formation_energy_eV_per_atom": -1.106, "band_gap_eV": 0.0, "magnetic_order_without_4f_moments": "none"}, "structure": {"origin_choice": 2, "cell": {"a": 7.542}, "sites": [["Er", "8a", 0.125, 0.125, 0.125], ["Pt", "16d", 0.5, 0.5, 0.5]], "relaxed_in": "AM05", "starting_structure": "a measured one from the Crystallography Open Database", "before_relaxation": {"space_group": "Fd-3m", "origin_choice": 2, "cell": {"a": 7.575}, "sites": [["Er", "8a", 0.125, 0.125, 0.125], ["Pt", "16d", 0.5, 0.5, 0.5]]}}, "measured": ["Measured at an unlisted temperature: a = 7.575 Å (Transactions of the Metallurgical Society of AIME 236, 1509, 1966; COD 1524291). The relaxed volume is 1.3% smaller."], "notes_on_the_results": {"notes": ["Relaxed ErPt₂: space group Fd-3m, 6 atoms in the primitive cell, 17.88 Å³ per atom, 17.26 g/cm³", "Neighbours: Er has 12 Pt at 3.13 Å and 4 Er at 3.27 Å. Pt has 6 Pt at 2.67 Å and 6 Er at 3.13 Å [icosahedron].", "Formation energy: −1.106 eV per atom, from hcp Er (space group P6_3/mmc) and fcc Pt (space group Fm-3m).", "Magnetism: no moments. No lower state came from starting with parallel spins. Er's 4f moment is left out, since its 4f electrons are held in the core.", "Band gap (AM05): none, so it is a metal. The density of states at the Fermi level, averaged over about 0.1 eV, is 0.56 per eV per atom."]}, "run_times": {"this_calculation": ["VASP, AM05 single point, 4 runs (6 atoms): from 14 s (6×6×6 k-mesh, light settings) to 28 s (6×6×6 k-mesh, spin-polarised, light settings) on 16 vCPUs, summing to 88 s.", "The learned potential PET-OMat, finite-difference Hessian to precondition DFT's relaxation (6 atoms): 7 s on 4 vCPUs (AMD EPYC).", "VASP, AM05 relaxation (6 atoms, 6×6×6 k-mesh, 3 steps): 53 s on 16 vCPUs (AMD EPYC).", "VASP, AM05 single point with band energies (6 atoms, 432 k-points, bands at 45 k-points): 42 s on 16 vCPUs (AMD EPYC).", "Together these used 49 vCPU-minutes."]}}